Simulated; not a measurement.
{"formula": "Ni2Ir", "space_group": "Cm", "property": "plasma frequency and Fermi velocity", "method": {"name": "r²SCAN", "program": "The DFT code and BoltzTraP2 26.3.1", "known_error": "In our tests on 28 metals, its plasma frequencies missed the measured ones by 13% in the median and were mostly too high, most of all in the magnets Fe and FeSn, at 1.7 and 2.6 times the measured."}, "notes": ["BoltzTraP2 interpolated the bands from 1926 irreducible k-points. The sums over the Fermi surface are at 300 K, without spin–orbit coupling. The plasma frequency is Drude's, unscreened. All electrons are taken to have one mean free path λ, which isn't calculated. Correlations that make electrons heavier are left out.", "These are the figures of the magnetic order that is given, and can change much with that order.", "The remaining notes are on the crystal's structure and ground state.", "r²SCAN can give a metal moments that are too large, or that the real one lacks, and can choose the wrong order."], "structure": {"cell": {"a": 9.392, "b": 2.632, "c": 6.056, "beta": 104.7}, "sites": [["Ni", "2a", 0, 0, 0], ["Ni", "2a", 0.0542, 0, 0.6141], ["Ni", "2a", 0.3353, 0, 0.6705], ["Ni", "2a", 0.6674, 0, 0.3463], ["Ir", "2a", 0.3896, 0, 0.2846], ["Ir", "2a", 0.7194, 0, 0.9409]], "relaxed_in": "r²SCAN", "starting_structure": "a calculated one from the Alexandria database"}, "values": {"plasma_frequency_eV": 4.5, "rms_fermi_velocity_1e5_m_per_s": 2.89, "resistivity_times_mean_free_path_1e-16_ohm_m2": 9.16, "lowest_plasma_frequency_eV": 3.19, "highest_plasma_frequency_eV": 5.5, "resistivity_times_mean_free_path_along_best_axis_1e-16_ohm_m2": 6.37, "resistivity_times_mean_free_path_along_worst_axis_1e-16_ohm_m2": 13.4, "spin_polarisation_of_current_percent": 41}, "ground_state": {"method": "r²SCAN", "program": "dft", "energy_above_hull_meV_per_atom": 61, "magnetic_order": "ferromagnetic"}, "notes_on_the_results": {"notes": ["The plasma frequency is 5.50 eV along b, 4.50 at 26° from [101] and 3.19 along [10−1], with a root mean square of 4.50.", "The resistivity times λ is 6.37 × 10⁻¹⁶ Ω m² along b, 10.4 at 26° from [101] and 13.4 along [10−1], with a harmonic mean of 9.16.", "The mean plasma frequency is 3.78 eV for the majority spin and 2.44 eV for the minority spin, which add in squares. In these sums the two spins have 0.23 and 0.89 states per eV and atom, with root-mean-square velocities of 5.39 and 1.76 × 10⁵ m/s. With one relaxation time, the current's spin polarisation is 41%, in favour of the majority spin.", "The remaining notes are on the crystal's structure and ground state.", "Another structure of this formula, one from Alexandria in space group Cmcm, lies 14 meV per atom below the crystal."]}, "run_times": {"this_property": ["r²SCAN single point with band energies, 9 runs (6 atoms, 1,152 k-points, spin-polarised): from 33 s (bands at 300 k-points) to 50 s (bands at 481 k-points) on 16 vCPUs, summing to 6.3 min.", "BoltzTraP2, band interpolation and Boltzmann transport, 3 runs (6 atoms): from 19 s (17 bands, 300 irreducible k-points) to 30 s (18 bands, 1,926 irreducible k-points) on 4 vCPUs (Intel Xeon), summing to 69 s.", "Together these used 1.7 vCPU-hours."]}}